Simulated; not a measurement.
{"formula": "SrIn2S4", "space_group": "Fddd", "property": "point defect", "of": {"defect": "In on Sr's site", "site": ["Sr", "16f", 0.125, 0.3717, 0.125]}, "method": {"name": "r²SCAN+rVV10 supercell at one k-point, searched from several starting structures in PBEsol, corrected for its size, and set against HSE06's band edges", "program": "VASP 6.6.1, with our DFT code for the band edges and the permittivity, and pydefect 0.10.1 for the correction"}, "notes": ["Charges from +1 to −1 were calculated, in a supercell of 56 atoms whose images lie 12.3 Å apart. There, at one mean-value k-point, away from Γ, VASP relaxed 14 defect structures with PBEsol, and then, with r²SCAN+rVV10, the best at each charge that the defect held. A relaxation stops, often at its first step in the second functional, once it is predicted to gain under 4 meV more in the first or 8 meV in the second, and that gain is counted. One that runs out of steps may have up to 50 meV left. The size correction (after Kumagai and Oba) uses a static permittivity of 8.1 to 10.9 by axis. Of three sites it is on the one that is lowest at a charge of +1, by 0.01 and 0.07 eV in PBEsol. Its other charges were started only there, and on another site its levels may differ.", "The remaining notes are on the crystal's structure and ground state.", "The gap in r²SCAN+rVV10 is typically 20 to 30% too narrow, by our tests."], "caution": "Some of these results are doubtful; see the notes after them.", "structure": {"origin_choice": 2, "cell": {"a": 13.066, "b": 20.901, "c": 21.098}, "sites": [["Sr", "8a", 0.125, 0.125, 0.125], ["Sr", "8b", 0.125, 0.125, 0.625], ["Sr", "16f", 0.125, 0.3717, 0.125], ["In", "32h", 0.0911, 0, 0.9464], ["In", "32h", 0.1242, 0.2507, 0.488], ["S", "32h", -0.0011, 0.0895, 0.9997], ["S", "32h", 0.006, 0.0016, 0.1565], ["S", "32h", 0.0014, 0.0888, 0.5], ["S", "32h", 0.0182, -0.0014, 0.6628]], "relaxed_in": "r²SCAN+rVV10", "starting_structure": "a measured one from the Crystallography Open Database"}, "values": {"host_band_gap_eV": 3.22, "stable_charges": [1, 0, -1], "transition_levels": [{"charges": "+1/0", "above_valence_band_eV": 1.47, "below_conduction_band_eV": 1.75}, {"charges": "0/-1", "above_valence_band_eV": 1.8, "below_conduction_band_eV": 1.41}], "formation_energy_with_fermi_level_at_valence_band_top_eV": {"+1": -0.13, "0": 1.34, "-1": 3.14}, "formation_energy_with_fermi_level_in_mid_gap_eV": 1.34, "growth_for_these_energies": {"favours_the_defect": "most", "chemical_potentials_from_elements_at_0_K_eV": {"In": -0.38, "Sr": -4.18}, "in_equilibrium_with": ["solid In₂S₃ from the Materials Project", "solid InS from the Materials Project"]}, "opposite_growth": {"chemical_potentials_from_elements_at_0_K_eV": {"In": -2.05, "Sr": -4.98}, "in_equilibrium_with": ["elemental S", "solid SrS from the Materials Project"], "adds_to_formation_energy_eV": 0.87}, "unpaired_electrons": {"+1": 0, "0": 1, "-1": 0}, "capture_of_a_carrier": {"charge_before": 1, "captures": "electron", "zero_phonon_line_eV": 1.75, "relaxation_energy_eV": 0.5, "mean_phonon_energy_meV": 26, "huang_rhys_factor": 19.5, "classical_barrier_to_nonradiative_capture_eV": 0.77, "emission_peak_if_radiative_eV": 1.25, "emission_width_at_300_K_eV": 0.4}}, "ground_state": {"method": "r²SCAN+rVV10", "program": "our DFT code", "energy_above_hull_meV_per_atom": 0, "magnetic_order": "none"}, "notes_on_the_results": {"notes": ["Aligned by the mean electrostatic potential, HSE06's valence-band top lies 0.39 eV below r²SCAN+rVV10's, and its conduction-band bottom 0.17 eV above r²SCAN+rVV10's, whose gap is 2.66 eV with the supercell's settings. Unless it is said below, a deep level stays put while those edges move, so its depth changes by that edge's shift.", "At a charge of +1, it has 6 S at 2.66 to 3.04 Å, where Sr had 8 S at 3.08 to 3.22 Å (of which 2 S are now 3.76 to 3.92 Å away), and lies 0.7 Å off the site. At a charge of 0, with one unpaired electron and 50% of the atoms' spin on one In, it has 6 S at 2.84 to 3.13 Å, where Sr had 8 S at 3.08 to 3.22 Å (of which 2 S are now 3.47 to 3.65 Å away), and lies 0.4 Å off the site. At a charge of −1, it has 8 S at 3.11 to 3.31 Å, where Sr had 8 S at 3.08 to 3.22 Å.", "At a charge of +1 the defect can capture an electron from the conduction-band bottom, which frees 1.75 eV. The atoms then move, by 4.9 amu^½ Å in mass-weighted distance, and give 0.50 eV to phonons, so the emission peaks at 1.25 eV. Of that relaxation, 0.14 eV is the correction for the cell's size, mostly for the ions' polarisation beyond it. The motion and its forces are only those within the cell. By the forces that set off that motion, the phonons' mean energy is 26 meV, and so the Huang–Rhys factor is 20. That makes the band 0.27 eV wide at half its height in the cold, and 0.40 eV at 300 K. The two states' parabolas cross 0.77 eV up, which is the classical barrier to capture without light. Any error in HSE06's gap passes into these energies. Stiff modes rule the phonons' mean energy, so the Huang–Rhys factor is a lower bound. In our tests in GaN, this method's emission peaks were 0.15 to 0.9 eV too low.", "With the Fermi level less than 0.13 eV above the valence-band top, or less than 0.08 eV below the conduction-band bottom, its energy is below zero, so it would form until it had pushed the Fermi level back.", "Only the nearest neighbours are listed, so longer bonds may be left out. HSE06 often makes so wide a gap too narrow, by a few tenths of an eV or, in the widest, by over 2 eV, so levels may lie further from one edge or both than is given, and one just inside the true gap may be missed. The edges' error also passes into the formation energies of charged states, and of those with a shallow or localised carrier."], "on_the_method": {"known_error": "This sort of defect wasn't checked systematically, but donors' levels deeper than 0.1 eV were 0.4 eV from measured ones on average, and anion vacancies' 0.6 eV; formation energies were 0.5 eV off for Schottky and Frenkel pairs, nearly all in halides, and a like calculation of neutral oxygen vacancies was 0.8 eV off."}}, "run_times": {"this_property": ["Our DFT code, r²SCAN single point, 2 runs (56 atoms): 15 s (2×2×2 k-mesh) and 24 s (3×3×3 k-mesh) on 16 vCPUs (AMD EPYC).", "Our DFT code, r²SCAN single point with band energies, 2 runs (56 atoms, 2×2×2 k-mesh): 33 s (bands at 11 k-points) and 68 s (bands at 36 k-points) on 16 vCPUs (AMD EPYC).", "Our DFT code, HSE06 single point with band energies (56 atoms, 4 k-points, bands at 2 k-points): 4.2 min on 32 vCPUs (AMD EPYC).", "Our DFT code, r²SCAN single point with band energies (56 atoms, 3×3×3 k-mesh, bands at 4 k-points): 26 s on 16 vCPUs (AMD EPYC).", "Our DFT code, r²SCAN DFPT Γ-point phonons, permittivity and Born charges with their ground state (56 atoms, 16 k-points, further k-points of its own for the field's response): 10 min on 16 vCPUs (AMD EPYC).", "pydefect, finite-size charge corrections, 13 runs: 2 to 3 s each on 4 vCPUs, summing to 28 s.", "Its runs, timed or not, include those on the perfect crystal, and any on an element, but not those behind its hull of competing phases."]}}